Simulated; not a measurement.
{"formula": "ZrSb4O12", "space_group": "I4/mmm", "property": "electric field gradients and quadrupole couplings", "method": {"name": "r²SCAN", "program": "dft", "known_error": "In our tests on 74 crystals, 83 quadrupole couplings of various elements lay typically 10% from the measured ones, and within 25% four times in five, though small ones can be far off."}, "notes": ["The gradients are for atoms at rest. Vzz is the tensor's principal value of largest size. A coupling is the size of eQVzz/h, for the isotope's tabulated quadrupole moment Q (Stone, IAEA, INDC(NDS)-0833, 2021). A site's number counts its element's sites in the structure's order.", "Spin–orbit coupling is left out, which can move the gradients at and beside Sb. In our tests it moved some heavy elements' by next to nothing, and Bi's in Bi₂Se₃ by over half.", "The remaining notes are on the crystal's structure and ground state.", "The gap in r²SCAN is typically 20 to 30% too narrow, by our tests."], "caution": "Some of these results are doubtful; see the notes after them.", "values": {"sites": {"Zr": {"Vzz_1e21_V_per_m2": -3.83, "asymmetry": 0.0, "isotope": "91Zr", "quadrupole_coupling_size_MHz": 16.3, "highest_NQR_line_MHz": 4.88}, "Sb": {"Vzz_1e21_V_per_m2": -11.9, "asymmetry": 0.58, "Vzz_axis": "towards a neighbouring O", "isotope": "121Sb", "quadrupole_coupling_size_MHz": 156, "highest_NQR_line_MHz": 44.3}, "O1": {"Vzz_1e21_V_per_m2": 15.1, "asymmetry": 0.34, "isotope": "17O", "quadrupole_coupling_size_MHz": 9.36, "highest_NQR_line_MHz": 2.75}, "O2": {"Vzz_1e21_V_per_m2": 11.0, "asymmetry": 0.95, "isotope": "17O", "quadrupole_coupling_size_MHz": 6.82, "highest_NQR_line_MHz": 1.82}}}, "structure": {"cell": {"a": 7.705, "c": 7.358}, "sites": [["Zr", "2a", 0, 0, 0], ["Sb", "8f", 0.25, 0.25, 0.25], ["O", "8h", 0.3035, 0.3035, 0], ["O", "16n", 0, 0.2344, 0.1803]], "relaxed_in": "r²SCAN", "starting_structure": "a calculated one from the Alexandria database"}, "ground_state": {"method": "r²SCAN", "program": "dft", "energy_above_hull_meV_per_atom": 74, "magnetic_order": "none"}, "notes_on_the_results": {"notes": ["By Löwdin's projections, Sb's p orbital along the axis of Vzz holds 0.57 electrons, and the two across it 0.57 each on average. These counts move charge from anions to cations, so they compare only between sites with like neighbours, and to about 0.03 electron. In our tests an imbalance of under 0.2 electron followed the gradient poorly.", "Where the asymmetry is near 1, Vzz's sign and axis say little."]}, "run_times": {"this_property": ["r²SCAN single point with electric field gradients (17 atoms, 192 k-points): 10 s on 4 vCPUs (AMD EPYC).", "r²SCAN single point (17 atoms, 192 k-points): 15 s on 4 vCPUs (AMD EPYC).", "Together these used 1.7 vCPU-minutes."]}}